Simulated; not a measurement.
{"formula": "BaCaAgZn", "space_group": "F-43m", "property": "optical response and colour of a metal", "method": {"name": "r²SCAN", "program": "dft", "known_error": "In our tests on 21 metals, its reflectance near 633 nm missed the measured one by 4 percentage points in the median, but by 19 to 28 in copper, TiN and AuAl₂, and in an earlier test by 38 in VN."}, "notes": ["The spectrum is that of independent particles, without local fields or spin–orbit coupling. The free electrons' damping isn't calculated, but taken as 0.1 eV. The transitions between bands are smeared by 0.1 eV, and their lifetimes, which would smooth peaks and dips, are left out.", "A reflectance is a flat surface's at normal incidence, and the colour is that of its mirror reflection in daylight. They and ε are means over polarisations. The film is free-standing and has that mean ε, and the sunlight is AM1.5G. The sphere is far smaller than the wavelength, and a value for a range is a mean over photon energy. The dip is the lowest clear local minimum from 390 to 750 nm, and its place is only rough.", "r²SCAN puts the filled d bands of Ag too high, so any transitions from them begin too low, in a true metal by some tenths of an eV.", "The lowest plasmon is taken as the first energy at which ε₁ rises through zero with an ε₂ under 2, or under 5 if that zero is sharp. The strongest peak of energy loss can lie far higher."], "structure": {"cell": {"a": 7.797}, "sites": [["Ba", "4a", 0, 0, 0], ["Ca", "4b", 0.5, 0.5, 0.5], ["Ag", "4c", 0.25, 0.25, 0.25], ["Zn", "4d", 0.75, 0.75, 0.75]], "relaxed_in": "r²SCAN", "starting_structure": "a calculated one from the Alexandria database"}, "values": {"unscreened_plasma_energy_of_free_electrons_eV": 4.27, "lowest_plasmon_eV": 3.86, "interband_onset_eV": null, "width_of_clear_window_above_plasmon_eV": 0.0, "reflectance_percent": {"450 nm": 49, "550 nm": 43, "633 nm": 47, "650 nm": 48}, "permittivity_at_633_nm": {"ε1": -2.6, "ε2": 8.0}, "dip_in_reflectance": {"wavelength_nm": 520, "reflectance_percent": 40}, "interband_ε2": {"0.5 eV": 66, "0.75 eV": 45, "1 eV": 18, "1.25 eV": 9.6, "1.5 eV": 7.5, "2 eV": 7.7, "3 eV": 7.4, "5 eV": 3.4}, "plasmonic_quality_−ε1/ε2_at_633_nm": 0.33, "colour_CIELAB": {"L*": 72, "a*": 7, "b*": -5, "C*": 8}, "sunlight_absorbed_by_an_opaque_piece_percent": 39, "daylight_through_a_10_nm_film_percent": 46, "absorption_of_a_small_sphere_in_water_um2_per_um3": {"400 to 700 nm": 30, "700 to 1350 nm": 9.9}, "mean_interband_ε2_from_800_to_2500_nm": 27}, "ground_state": {"method": "r²SCAN", "program": "dft", "energy_above_hull_meV_per_atom": 101, "magnetic_order": "none"}, "notes_on_the_results": {"notes": ["With the transitions between bands, the lowest plasmon lies at 3.86 eV, where the mean ε₁ rises through zero and ε₂, with the free electrons' part, is 3.3. With such a loss a zero counts only if its width is under a fifth of its energy, and this one's width is 0.76 eV.", "Up to 8 eV, the mean ε₂ of the transitions between bands has local peaks of 10 at 2.7 eV, 5.3 at 4.2 eV and 2.7 at 7.4 eV. It is already over 1 at 0.3 eV, the lowest energy that is looked at, so no onset is given. It is over 1 at the plasmon, so no clear window, in which it would stay under 1, opens there.", "Between 0.5 and 5 eV, a small sphere of it in water absorbs with its most prominent peak at 3.60 eV, where its cross-section for each volume is 96 μm² per μm³ and ε is −2.2 + 3.5i. The sphere's plasmon needs ε₁ near −3.5 and a small ε₂."]}, "run_times": {"this_property": ["r²SCAN single point with independent-particle optics (4 atoms, 8×8×8 k-mesh, 70 bands, k·p interpolation between the k-points): 47 s on 4 vCPUs (Intel Xeon)."]}}